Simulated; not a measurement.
{"formula": "Tl2Sn2Si2O7", "space_group": "P-3m1", "property": "Mössbauer parameters", "of": {"nucleus": "119Sn"}, "method": {"name": "r²SCAN", "program": "dft", "known_error": "In our tests its isomer shifts missed 27 measured ones by 0.12 mm/s on average, and its splittings were typically a quarter off, and too large for tin(II)."}, "notes": ["The parameters are for atoms at rest. Velocities are for the γ ray of 23.87 keV. The splitting has the sign of eQVzz, for the excited level's tabulated quadrupole moment Q of −132 mb (Stone, IAEA, INDC(NDS)-0833, 2021).", "The isomer shift is against CaSnO₃ or SnO₂, from the density at the nucleus by a straight line that is fitted to the measured shifts of 27 sites. How well it ranks similar crystals hasn't been tested.", "Spin–orbit coupling is left out, which can move the gradients at and beside Tl and Sn. In our tests it moved some heavy elements' by next to nothing, and Bi's in Bi₂Se₃ by over half.", "The remaining notes are on the crystal's structure and ground state.", "The gap in r²SCAN is typically 20 to 30% too narrow, by our tests."], "structure": {"cell": {"a": 5.601, "c": 7.995}, "sites": [["Tl", "2d", "1/3", "2/3", 0.4006], ["Sn", "2d", "1/3", "2/3", 0.8833], ["Si", "2c", 0, 0, 0.2047], ["O", "1a", 0, 0, 0], ["O", "6i", 0.1592, 0.8408, 0.7308]], "relaxed_in": "r²SCAN", "starting_structure": "a calculated one, made by putting other elements into a structure from the Materials Project or the Crystallography Open Database and relaxing it with the learned potential PET-OMat"}, "values": {"sites": {"Sn": {"isomer_shift_mm_per_s": 2.5, "quadrupole_splitting_mm_per_s": 2.0, "Vzz_1e21_V_per_m2": -24.2, "asymmetry": 0, "Vzz_axis": "along c"}}}, "ground_state": {"method": "r²SCAN", "program": "dft", "energy_above_hull_meV_per_atom": 0, "magnetic_order": "none"}, "notes_on_the_results": {"notes": ["By Löwdin's projections, Sn's valence shell holds 1.53 s and 1.53 p electrons, of which the p orbital along the axis of Vzz holds 0.72 electrons, and the two across it 0.41 each on average. These counts move charge from anions to cations, so they compare only between sites with like neighbours, and to about 0.03 electron. In our tests such counts followed large changes of a gradient, but not always those of about 10%. In a few test crystals an s electron was worth about +3.6 mm/s of shift, and a p electron −0.4."]}, "run_times": {"this_property": ["r²SCAN single point with electric field gradients (13 atoms, 240 k-points): 15 s on 4 vCPUs (Intel Xeon).", "r²SCAN single point (13 atoms, 240 k-points): 20 s on 4 vCPUs (Intel Xeon).", "Together these used 2.3 vCPU-minutes."]}}